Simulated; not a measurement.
{"material": "amorphous Si₇₁Zr₂₀B₉ oxide", "nominal_atomic_percent": {"B": 3.05, "O": 66.16, "Si": 24.03, "Zr": 6.77}, "how_its_cells_were_made": "The learned potential PET-MAD-S 1.6 cooled 6 melts of about 100 atoms (starting temperature 4300 to 4500 K) at 120 K/ps, with its pressure corrected to DFT's, to 45% of their starting temperature, and then to 300 K in a few ps. VASP, in r²SCAN+rVV10 without spin, then relaxed each glass's atoms and volume at 0 K. Springs kept the hot anions from pairing. So fast a quench leaves more disorder than a real glass has, and the composition may really crystallise or unmix.", "cell": "Number 1 of 6. One cell's values scatter about the glass's.", "atoms_in_the_cell": {"B": 2, "O": 65, "Si": 24, "Zr": 7}, "structure": {"method": "A learned potential's quench, last relaxed in r²SCAN+rVV10 by our DFT code.", "cubic_cell_side_angstrom": 11.553, "positions_angstrom": {"B": [[8.74, 2.27, 3.1], [10.6, 5.51, 6.49]], "O": [[4.97, 7.25, 0.6], [9.33, 5.54, 10.84], [0.3, 4.73, 11.46], [4.76, 10.79, 7.67], [5.36, 3.98, 3.59], [7.82, 4.49, 8.96], [7.76, 6.67, 6.67], [9.86, 2.85, 3.6], [1.42, 2.46, 7.53], [4.59, 9.03, 5.66], [11.48, 0.31, 4.29], [3.4, 3.52, 6.22], [9.83, 7.84, 3.09], [2.2, 2.92, 11.51], [8.69, 0.36, 10.38], [1.23, 8.93, 7.37], [6.17, 8.61, 7.82], [11.18, 2.18, 0.03], [0.97, 3.42, 5.13], [3.79, 1.67, 1.73], [3.88, 0.16, 9.93], [11.27, 7.05, 0.51], [4.8, 0.01, 3.52], [0.67, 9.47, 3.24], [2.19, 11.49, 2.86], [3.99, 4.25, 1.32], [4.31, 6.34, 2.89], [0.77, 3.41, 2.15], [11.34, 11.07, 6.79], [2.85, 4.41, 3.75], [4.07, 8.9, 2.53], [6.89, 8.64, 3.56], [6.97, 10.04, 9.88], [9.11, 11.54, 5.49], [10.33, 5.27, 5.21], [8.98, 9.06, 6.38], [6.48, 7.48, 10.12], [2.68, 4.43, 8.55], [7.56, 5.37, 3.69], [4.09, 2.21, 8.38], [3.39, 6.05, 10.29], [6.68, 5.23, 11.28], [6.71, 10.38, 5.89], [2.39, 7.33, 1.24], [1.17, 7.63, 9.71], [7.5, 2.64, 3.54], [0.67, 6.14, 3.36], [11.23, 4.49, 7.23], [8.13, 11.21, 7.89], [10.29, 6.71, 7.15], [8.81, 1.34, 2.07], [4.72, 2.47, 10.96], [6.82, 3.93, 5.8], [1.91, 10.53, 5.33], [8.28, 3.18, 11.24], [2.2, 11.3, 7.86], [10.67, 1.99, 6.29], [3.15, 9.26, 9.17], [2.94, 6.98, 7.86], [5.08, 5.47, 8.15], [6.33, 1.05, 9.38], [9.99, 5.13, 1.86], [8.58, 8.13, 8.73], [3.05, 1.84, 4.31], [7.57, 7.28, 1.04]], "Si": [[1.28, 10.46, 6.83], [1.16, 10.83, 3.91], [3.51, 0.86, 3.1], [2.92, 3.09, 7.71], [0.73, 3.2, 0.58], [8.27, 10.53, 6.42], [2.1, 8.19, 8.51], [3.69, 2.81, 0.61], [8.0, 4.61, 10.56], [6.41, 6.81, 0.03], [4.16, 4.74, 2.87], [3.6, 5.75, 8.7], [5.51, 9.66, 6.8], [3.93, 7.49, 1.8], [10.65, 0.49, 5.67], [7.08, 8.59, 9.17], [8.95, 7.64, 7.2], [3.49, 10.76, 8.68], [0.24, 3.1, 6.61], [10.47, 5.62, 0.42], [7.52, 11.48, 9.38], [4.79, 1.49, 9.67], [2.61, 3.28, 4.83], [6.88, 3.99, 4.17]], "Zr": [[1.68, 6.43, 11.15], [9.29, 1.63, 0.21], [11.1, 4.41, 3.5], [0.13, 7.73, 2.51], [8.02, 7.17, 2.96], [5.26, 9.66, 3.89], [6.83, 5.09, 7.36]]}}, "density": {"method": "The volume that VASP's r²SCAN+rVV10 gave after the learned potential's quench.", "known_error": "It was 4% from the measured density (root mean square) in 45 oxide glasses and dense films.", "g_per_cm3": 2.56}, "thermal_conductivity": {"method": "Calculated by the harmonic theory of Allen and Feldman, in r²SCAN+rVV10 without spin, by our plane-wave PAW DFT code. That relaxed the cell's atoms again at its volume, to 0.003 eV/Å, and found its force constants by perturbation theory, at 500 eV and Γ. They were interpolated to 4×4×4 wavevectors, with the long-ranged forces of the Born charges. A mode's diffusivity sums its couplings to the others by the heat flux, and we gave that sum's delta function a Gaussian's standard deviation of 1.5 meV, which is four spacings of the lower half of the modes. The modes have Bose–Einstein statistics, and the structure is frozen at every temperature. Anharmonicity, the long free paths of sound waves, any electrons' heat and a film's interfaces are left out.", "known_error": "It usually reads low, and it failed its check on films. For about 55 bulk oxide glasses at room temperature, it gave a median 0.8 of the measured value, and 0.65 to 1.1 for eight in ten. About a quarter of those were measured as diffusivities, which we multiplied by our own heat capacities. For 19 oxide and nitride films the median was 0.8 too, but that range was 0.5 to 1.6, and it predicted the changes between one laboratory's films no better than assuming none. In–Zn and In–Ga–Zn oxides read 0.45 to 0.75, and no oxide of Hf or Zr could be checked. Other temperatures are nearly unchecked, and the cold values can be much lower still, as Si₃N₄'s was at 100 K.", "at_300_k_w_per_m_k": 0.64, "along_x_y_and_z_at_300_k_w_per_m_k": [0.656, 0.661, 0.604], "by_temperature_w_per_m_k": {"100 K": 0.355, "150 K": 0.466, "200 K": 0.542, "250 K": 0.597, "300 K": 0.64, "400 K": 0.701, "500 K": 0.74, "600 K": 0.767}}, "dielectric_response": {"method": "Perturbation theory in r²SCAN+rVV10 by our DFT code, on a shifted 2×2×2 mesh, with the ions' part from the harmonic modes at Γ. One soft mode can dominate that part in a cell.", "known_error": "These weren't themselves checked against measurements. In 356 oxide cells both constants were a median 2% above those of a method in VASP, whose static constant erred by about 25% against measured oxides. That one was 1.6 to 1.8 times too high for five of nine films with much La or Zr, and only 0.4 to 0.6 of the four highest measured constants, those of Nb₂O₅, SrTa₂O₆, LaLuO₃ and a bismuth borate.", "electronic_dielectric_constant": 2.38, "static_dielectric_constant": 4.89, "mean_born_charges_e": {"B": 2.34, "O": -1.74, "Si": 3.29, "Zr": 4.18}}, "run_times": ["r²SCAN+rVV10 relaxation, perturbation theory with a field and Allen–Feldman sums in our DFT code (98 atoms): 496 s on 16 vCPUs (AMD EPYC)."]}